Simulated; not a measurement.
{"formula": "BiPtScO6", "space_group": "P4_2nm", "property": "relaxed structure and formation energy", "method": {"name": "r²SCAN", "program": "dft", "known_error": "On oxides and halides in our tests, it missed measured formation enthalpies by 0.07 eV per atom and volumes by 1% on average. Its competing phases and elements may have used any of our builds. Put on one zero, their energies agreed within 0.13 meV per atom in nine of ten, but about one magnetic run in fifty ended in another state."}, "notes": ["A learned potential took the relaxation's first steps, and DFT finished it. No distortion of lower symmetry was looked for, except any that an order of spins or orbitals brings, so the crystal may be unstable against one.", "The values with spin–orbit coupling rest on a further run, with no atom moved. All the others leave it out. In our tests on four compounds of Pb, formation energies lay 0.12 eV per atom below measured enthalpies on average without the coupling, and 0.03 below with it.", "The hull is built from a list of measured and predicted phases of these elements, in the same method. Most of those were relaxed by a learned potential and then loosely by DFT, which in a few left the potential's cell as it was.", "In our tests the cohesive energies of 22 transition metals missed by 0.4 eV per atom on average, and a compound carries its elements' errors in proportion.", "Without spin–orbit coupling, which lowers free atoms of Tl, Pb, Bi and Po, the cohesive energy is too high.", "A label such as O1 counts that element's sites, in the structure's order.", "Our list of phases has no other structure of this formula, so none was compared."], "caution": "Some of these results are doubtful; see the notes after them.", "structure": {"cell": {"a": 4.766, "c": 9.703}, "sites": [["Bi", "2a", 0, 0, 0], ["Pt", "2a", 0, 0, 0.3345], ["Sc", "2a", 0, 0, 0.6681], ["O", "4c", 0.1857, 0.1857, 0.4975], ["O", "4c", 0.1891, 0.1891, 0.1771], ["O", "4c", 0.2025, 0.2025, 0.8318]], "relaxed_in": "r²SCAN", "before_relaxation": {"source": "a calculated one from the Alexandria database", "space_group": "P4_2nm", "cell": {"a": 4.841, "c": 9.846}, "sites": [["Bi", "2a", 0, 0, 0], ["Pt", "2a", 0, 0, 0.3342], ["Sc", "2a", 0, 0, 0.6682], ["O", "4c", 0.1824, 0.1824, 0.4971], ["O", "4c", 0.1905, 0.1905, 0.1795], ["O", "4c", 0.2044, 0.2044, 0.8292]]}}, "values": {"formation_energy_eV_per_atom": -1.634, "energy_above_hull_meV_per_atom": 65, "cohesive_energy_eV_per_atom": 4.86, "band_gap_eV": 0.33, "gap_is_direct": true, "least_direct_gap_eV": 0.33, "density_g_per_cm3": 8.21, "volume_Å3_per_atom": 12.24, "magnetic_order": "none", "formation_energy_with_spin_orbit_eV_per_atom": -1.595, "band_gap_with_spin_orbit_eV": 0.41, "least_direct_gap_with_spin_orbit_eV": 0.41, "dimensions_of_bonding": 3, "is_polar": true, "nearest_neighbours_Å": {"Pt–O": 1.99, "Sc–O": 2.08, "Bi–O": 2.12}, "neighbours": {"Bi": "6 O (2 at 2.12, 2 at 2.13 and 2 at 2.14 Å) [BiO₆ octahedron, angles 73 to 104°]", "Pt": "6 O (2 at 1.99, 2 at 2.01 and 2 at 2.02 Å) [PtO₆ octahedron, angles 77 to 102°]", "Sc": "6 O (2 at 2.08, 2 at 2.09 and 2 at 2.10 Å) [ScO₆ octahedron, angles 74 to 102°]", "O1": "1 Pt at 2.02 Å, 1 Sc at 2.08 Å and 1 Bi at 2.12 Å", "O2": "1 Pt at 1.99 Å, 1 Sc at 2.10 Å and 1 Bi at 2.14 Å", "O3": "1 Pt at 2.01 Å, 1 Sc at 2.09 Å and 1 Bi at 2.13 Å"}, "shortest_distances_of_other_pairs_Å": {"Bi–Sc": 3.22, "Pt–Sc": 3.24, "Bi–Pt": 3.25}, "lowest_mixture_of_other_formulas": [{"formula": "Bi3Pt3O11", "space_group": "Pn-3", "share_of_atoms": 0.63, "formation_energy_eV_per_atom": -0.992, "structure_is_from": "the Materials Project"}, {"formula": "Sc2O3", "space_group": "Ia-3", "share_of_atoms": 0.278, "formation_energy_eV_per_atom": -3.857, "structure_is_from": "the Materials Project"}, {"formula": "O2", "space_group": "C2/m", "share_of_atoms": 0.093, "formation_energy_eV_per_atom": -0.028, "structure_is_from": "the Materials Project"}], "energy_above_that_mixture_meV_per_atom": 65}, "notes_on_the_results": {"notes": ["With a gap as narrow as this crystal's, r²SCAN can put the wrong valley lowest, as it does in Ge.", "Through its 6 O, Bi shares edges with 1 Pt and 1 Sc, and corners with 4 Pt and 4 Sc. Through its 6 O, Pt shares edges with 1 Bi and 1 Sc, and corners with 4 Bi and 4 Sc. Through its 6 O, Sc shares edges with 1 Bi and 1 Pt, and corners with 4 Bi and 4 Pt.", "The formation energy is relative to rhombohedral Bi, fcc Pt, hcp Sc (ferromagnetic in r²SCAN, unlike the real metal; the moments lower that metal by about 40 meV per Sc atom) and O₂ molecules.", "No moments survive from a start with parallel spins.", "The band gap is direct, at A.", "Spin–orbit coupling changes the gap by at most a third, and on average narrows the direct gaps by under a third of the least one, so the bands are taken not to be inverted by it.", "In r²SCAN, a gap as narrow as this crystal's is often half the real one, or less."]}, "run_times": {"relaxation_and_ground_state": ["The learned potential PET-MAD, first guess at the structure, which DFT may not use (18 atoms): 11 s on 4 vCPUs (Intel Xeon).", "r²SCAN single point, 6 runs (18 atoms): from 10 s (64 k-points, light settings) to 27 s (192 k-points) on 4 vCPUs (AMD EPYC), summing to 1.9 min.", "r²SCAN relaxation (18 atoms, 72 k-points, 7 steps): 24 s on 4 vCPUs (AMD EPYC).", "r²SCAN single point with band energies (18 atoms, 100 k-points, bands at 66 k-points): 14 s on 16 vCPUs (AMD EPYC).", "r²SCAN single point with band energies (18 atoms, 100 k-points, bands at 3 k-points): 16 s on 4 vCPUs (AMD EPYC).", "r²SCAN+SOC single point with band energies, 2 runs (18 atoms, 64 k-points): 23 s (bands at 9 k-points) and 26 s (with a search for the band edges over many further k-points) on 16 vCPUs (AMD EPYC).", "Together these used 28 vCPU-minutes."]}}